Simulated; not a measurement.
{"formula": "Ce(IO3)3", "space_group": "P2_1/c", "property": "band gap and magnetic moments under pressure", "method": {"name": "r²SCAN, from cells of slightly less and more volume with the shape and atoms relaxed, at 0 K", "program": "dft", "known_error": "In our tests of r²SCAN on nine mostly stiff crystals without moments, the gap's dE/d ln V was on average 1.0 eV from the measured one and its dE/dP 7 meV per GPa, though a soft crystal's error per GPa can be many times that, and those tests say nothing of a magnet's slopes."}, "notes": ["The slopes leave out spin–orbit coupling, which can change them.", "The remaining notes are on the crystal's structure and ground state.", "r²SCAN leaves the 4f electron of trivalent Ce at the Fermi level, which can make an insulator a metal. A partly filled 4f shell has several states in r²SCAN, and a calculation can end in one that is up to 0.1 eV per atom above the lowest.", "r²SCAN can choose the wrong magnetic order, or give one to a crystal that really has none."], "caution": "Some of these results are doubtful; see the notes after them.", "structure": {"cell": {"a": 8.904, "b": 5.999, "c": 16.895, "beta": 114.64}, "sites": [["Ce", "4e", 0.1388, 0.2341, 0.0993], ["I", "4e", 0.0703, 0.1871, 0.35], ["I", "4e", 0.3601, 0.6387, 0.5226], ["I", "4e", 0.415, 0.5929, 0.8008], ["O", "4e", 0.0613, 0.0488, 0.704], ["O", "4e", 0.0938, 0.0914, 0.4571], ["O", "4e", 0.0939, 0.6097, 0.6703], ["O", "4e", 0.136, 0.6002, 0.4908], ["O", "4e", 0.3321, 0.5912, 0.8822], ["O", "4e", 0.3419, 0.1802, 0.2549], ["O", "4e", 0.3595, 0.0854, 0.9476], ["O", "4e", 0.3724, 0.4968, 0.1331], ["O", "4e", 0.4042, 0.0273, 0.1197]], "relaxed_in": "r²SCAN", "starting_structure": "a measured one from the Crystallography Open Database"}, "values": {"gap_slope_with_pressure_meV_per_GPa": -70.2, "gap_slope_with_log_volume_eV": 2.4, "least_direct_gap_slope_with_log_volume_eV": 2.39, "log_moment_slope_with_log_volume": 0.03, "hydrostatic_bulk_modulus_GPa": 34.2}, "ground_state": {"method": "r²SCAN", "program": "dft", "energy_above_hull_meV_per_atom": 19, "band_gap_eV": 0.87, "band_gap_with_spin_orbit_eV": 0.78, "magnetic_order": "ferromagnetic", "kind_of_order_is_decided_in_this_method": false}, "notes_on_the_results": {"notes": ["With 2% less and more volume (steps of 0.02 in ln V), and the shape and atoms relaxed, in the same magnetic order, the pressure changes by +0.75 and −0.62 GPa, which is a bulk modulus of 34.2 GPa. Each 1% of volume changes a by 0.20%, b by 0.46% and c by 0.34%, and the angles too.", "The r²SCAN gap changes by −55 meV when squeezed and by +41 meV when stretched, so dE/d ln V is 2.40 eV and dE/dP is −70.2 meV per GPa.", "The gap stays direct, so the least direct gap has nearly the same slope.", "The integral of the spin density's size, which is 0.08 μB per atom, changes by −0.06% when squeezed and by +0.05% when stretched, so d ln m/d ln V is 0.03. The net moment doesn't change.", "Its elastic constants didn't settle whether the structure is mechanically stable, and these results are for it with its symmetry kept.", "The remaining notes are on the crystal's structure and ground state.", "The magnetic order is undecided, since the lowest states are too close to rank with confidence.", "Beside the open 4f shell of trivalent Ce, the gap in r²SCAN usually opens at the 4f levels, and one of this size was typically a third of HSE06's in our tests."]}, "run_times": {"this_property": ["r²SCAN relaxation in a fixed cell, with its SCF unconverged, 3 runs (52 atoms, 60 k-points, spin-polarised): 16 to 17 min each on 16 vCPUs (Intel Xeon), summing to 50 min.", "r²SCAN relaxation in a fixed cell, 3 runs (52 atoms, 60 k-points, spin-polarised): from 50 min (7 steps) to 2.2 h (12 steps) on 32 vCPUs (Intel Xeon), summing to 4.1 h.", "r²SCAN relaxation in a fixed cell, 4 runs (52 atoms, 60 k-points, spin-polarised): from 25 min (6 steps) to 58 min (8 steps) on 16 vCPUs (Intel Xeon), summing to 2.7 h.", "r²SCAN single point with band energies, 3 runs (52 atoms, 60 k-points, spin-polarised): from 14 min (bands at 35 k-points) to 25 min (bands at 36 k-points) on 32 vCPUs (Intel Xeon), summing to 60 min.", "Together these used 219 vCPU-hours."]}}